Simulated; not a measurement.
{"formula": "LaCu2ScO2Se2", "space_group": "P4mm", "property": "band gap under pressure", "method": {"name": "r²SCAN, from cells of slightly less and more volume with the shape and atoms relaxed, at 0 K", "program": "dft", "known_error": "In our tests of r²SCAN on nine mostly stiff crystals without moments, the gap's dE/d ln V was on average 1.0 eV from the measured one and its dE/dP 7 meV per GPa, though a soft crystal's error per GPa can be many times that."}, "notes": ["The remaining notes are on the crystal's structure and ground state.", "r²SCAN binds monovalent Cu in oxides too weakly against divalent Cu and the metal, by about 0.1 eV for each Cu atom in our test against measurement. So it makes Cu₂O unstable against CuO and Cu, though the real one is stable.", "r²SCAN puts Cu's and Ag's filled d levels too high, so such a compound's gap is typically 0.6 to 1.1 eV too narrow, and can close."], "caution": "Some of these results are doubtful; see the notes after them.", "values": {"gap_slope_with_pressure_meV_per_GPa": 42.7, "gap_slope_with_log_volume_eV": -3.62, "least_direct_gap_slope_with_log_volume_eV": -3.97, "hydrostatic_bulk_modulus_GPa": 84.9}, "structure": {"cell": {"a": 3.876, "c": 8.786}, "sites": [["La", "1a", 0, 0, 0], ["Cu", "2c", 0.5, 0, 0.3699], ["Sc", "1b", 0.5, 0.5, 0.7463], ["O", "2c", 0.5, 0, 0.8433], ["Se", "1a", 0, 0, 0.5428], ["Se", "1b", 0.5, 0.5, 0.1851]], "relaxed_in": "r²SCAN", "starting_structure": "a calculated one from the Open Quantum Materials Database"}, "ground_state": {"method": "r²SCAN", "program": "dft", "energy_above_hull_meV_per_atom": 101, "band_gap_eV": 1.06, "magnetic_order": "none"}, "notes_on_the_results": {"notes": ["With 2% less and more volume (steps of 0.02 in ln V), and the shape and atoms relaxed, the pressure changes by +1.78 and −1.61 GPa, which is a bulk modulus of 84.9 GPa. Each 1% of volume changes a by 0.25% and c by 0.49%.", "The r²SCAN gap changes by +71 meV when squeezed and by −74 meV when stretched, so dE/d ln V is −3.62 eV and dE/dP is 42.7 meV per GPa.", "The least direct gap changes by +78 meV when squeezed and by −80 meV when stretched, so its dE/d ln V is −3.97 eV and its dE/dP is 46.8 meV per GPa.", "Its elastic constants didn't settle whether the structure is mechanically stable, and these results are for it with its symmetry kept."]}, "run_times": {"this_property": ["r²SCAN relaxation in a fixed cell, 5 runs (8 atoms, 294 k-points): from 25 s (3 steps) to 36 s (4 steps) on 4 vCPUs (AMD EPYC), summing to 2.5 min.", "r²SCAN single point with band energies, 3 runs (8 atoms): from 10 s (72 k-points, bands at 27 k-points) to 12 s (64 k-points, bands at 25 k-points) on 4 vCPUs (AMD EPYC), summing to 33 s.", "Together these used 12 vCPU-minutes."]}}